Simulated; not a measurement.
{"formula": "LaZnGa2", "space_group": "Pnma", "property": "electric field gradients and quadrupole couplings", "method": {"name": "r²SCAN", "program": "dft", "known_error": "In our tests on 74 crystals, 83 quadrupole couplings of various elements lay typically 10% from the measured ones, and within 25% four times in five, though small ones can be far off."}, "notes": ["The gradients are for atoms at rest. Vzz is the tensor's principal value of largest size. A coupling is the size of eQVzz/h, for the isotope's tabulated quadrupole moment Q (Stone, IAEA, INDC(NDS)-0833, 2021). A site's number counts its element's sites in the structure's order."], "caution": "Some of these results are doubtful; see the notes after them.", "values": {"sites": {"La1": {"Vzz_1e21_V_per_m2": 4.46, "asymmetry": 0.56, "isotope": "139La", "quadrupole_coupling_size_MHz": 22.2, "highest_NQR_line_MHz": 4.6}, "La2": {"Vzz_1e21_V_per_m2": 2.64, "asymmetry": 0.51, "isotope": "139La", "quadrupole_coupling_size_MHz": 13.2, "highest_NQR_line_MHz": 2.74}, "Zn1": {"Vzz_1e21_V_per_m2": -3.11, "asymmetry": 0.35, "isotope": "67Zn", "quadrupole_coupling_size_MHz": 9.18, "highest_NQR_line_MHz": 2.69}, "Zn2": {"Vzz_1e21_V_per_m2": -2.06, "asymmetry": 0.63, "isotope": "67Zn", "quadrupole_coupling_size_MHz": 6.06, "highest_NQR_line_MHz": 1.7}, "Ga1": {"Vzz_1e21_V_per_m2": -1.46, "asymmetry": 0.92, "Vzz_axis": "along b", "isotope": "69Ga", "quadrupole_coupling_size_MHz": 6.04, "highest_NQR_line_MHz": 3.43}, "Ga2": {"Vzz_1e21_V_per_m2": -3.53, "asymmetry": 0.08, "Vzz_axis": "at 86° to its shortest bond (to Ga)", "isotope": "69Ga", "quadrupole_coupling_size_MHz": 14.6, "highest_NQR_line_MHz": 7.3}, "Ga3": {"Vzz_1e21_V_per_m2": -2.94, "asymmetry": 0.83, "Vzz_axis": "at 41° to its shortest bond (to Ga)", "isotope": "69Ga", "quadrupole_coupling_size_MHz": 12.1, "highest_NQR_line_MHz": 6.73}, "Ga4": {"Vzz_1e21_V_per_m2": 1.69, "asymmetry": 0.21, "Vzz_axis": "towards a neighbouring Ga", "isotope": "69Ga", "quadrupole_coupling_size_MHz": 6.99, "highest_NQR_line_MHz": 3.52}}}, "structure": {"cell": {"a": 14.346, "b": 4.278, "c": 11.102}, "sites": [["La", "4c", 0.048, 0.25, 0.2447], ["La", "4c", 0.2966, 0.25, 0.023], ["Zn", "4c", 0.0541, 0.25, 0.9488], ["Zn", "4c", 0.2955, 0.25, 0.3215], ["Ga", "4c", 0.0262, 0.25, 0.5423], ["Ga", "4c", 0.1172, 0.25, 0.7331], ["Ga", "4c", 0.2916, 0.25, 0.7378], ["Ga", "4c", 0.3711, 0.25, 0.5343]], "relaxed_in": "r²SCAN", "starting_structure": "a calculated one from the Alexandria database"}, "ground_state": {"method": "r²SCAN", "program": "dft", "energy_above_hull_meV_per_atom": 39, "magnetic_order": "none"}, "notes_on_the_results": {"notes": ["At Ga1, a coarser mesh of k-points changes the gradient by 7%.", "At Ga4, a coarser mesh of k-points changes the gradient by 5%.", "By Löwdin's projections, Ga2's p orbital along the axis of Vzz holds 0.90 electrons, and the two across it 0.89 each on average; Ga3's p orbital along the axis of Vzz holds 0.84 electrons, and the two across it 0.83 each on average; Ga4's p orbital along the axis of Vzz holds 0.89 electrons, and the two across it 0.99 each on average. These counts move charge from anions to cations, so they compare only between sites with like neighbours, and to about 0.03 electron. In our tests an imbalance of under 0.2 electron followed the gradient poorly.", "At La1, La2, Zn1 and Zn2, a coarser mesh of k-points may change the gradient by up to a quarter, or by 0.04 × 10²¹ V/m² where it is small.", "Where the asymmetry is near 1, Vzz's sign and axis say little."]}, "run_times": {"this_property": ["r²SCAN single point with electric field gradients, 2 runs (32 atoms): 43 s (84 k-points) and 68 s (144 k-points) on 16 vCPUs (Intel Xeon).", "r²SCAN single point (32 atoms, 144 k-points): 2.3 min on 16 vCPUs (Intel Xeon).", "Together these used 67 vCPU-minutes."]}}